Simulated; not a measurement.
{"material": "amorphous Al₆₂Si₃₀Ba₈ oxynitride with 34% N", "nominal_atomic_percent": {"Al": 26.09, "Ba": 3.37, "N": 19.69, "O": 38.22, "Si": 12.63}, "how_its_cells_were_made": "The learned potential PET-MAD-S 1.6 cooled 6 melts of about 100 atoms (starting temperature 3800 to 4200 K) at 84 to 93 K/ps, with its pressure corrected to DFT's, to 45% of their starting temperature, and then to 300 K in a few ps. VASP, in r²SCAN+rVV10 without spin, then relaxed each glass's atoms and volume at 0 K. Springs kept the hot anions from pairing. So fast a quench leaves more disorder than a real glass has, and the composition may really crystallise or unmix.", "cell": "Number 5 of 6. One cell's values scatter about the glass's.", "atoms_in_the_cell": {"Al": 26, "Ba": 4, "N": 20, "O": 39, "Si": 13}, "structure": {"method": "A learned potential's quench, last relaxed in r²SCAN+rVV10 by our DFT code.", "cubic_cell_side_angstrom": 10.804, "positions_angstrom": {"Al": [[0.95, 9.75, 1.32], [5.26, 7.95, 0.92], [3.47, 0.14, 7.88], [6.73, 5.25, 2.19], [0.44, 3.9, 10.36], [0.11, 1.64, 5.18], [1.02, 10.42, 7.39], [0.36, 6.82, 3.53], [6.49, 5.33, 8.34], [0.54, 6.33, 9.12], [2.24, 7.44, 7.23], [1.26, 3.9, 3.23], [5.95, 8.64, 9.24], [4.89, 2.31, 5.67], [5.94, 10.27, 1.26], [6.81, 2.22, 8.96], [10.32, 7.63, 0.57], [10.01, 5.13, 1.8], [2.64, 8.73, 9.63], [9.86, 9.54, 9.62], [1.51, 2.87, 7.79], [8.41, 7.54, 8.6], [0.22, 1.82, 1.91], [4.25, 3.75, 8.71], [3.99, 3.7, 3.59], [8.46, 9.63, 7.14]], "Ba": [[9.55, 4.62, 6.75], [7.4, 8.08, 3.99], [7.17, 2.21, 2.66], [3.48, 10.47, 3.82]], "N": [[3.18, 0.3, 9.8], [9.89, 9.52, 0.78], [1.35, 0.71, 1.03], [3.1, 3.69, 7.31], [10.26, 9.62, 7.2], [2.48, 9.26, 7.73], [4.02, 3.06, 10.46], [4.75, 4.34, 5.21], [4.6, 0.74, 6.53], [9.41, 9.91, 3.63], [9.96, 7.59, 9.57], [3.35, 5.72, 0.47], [0.16, 8.0, 4.93], [4.37, 7.99, 10.07], [1.6, 8.24, 0.45], [8.26, 4.66, 1.35], [6.74, 2.7, 5.51], [2.31, 6.85, 8.97], [0.48, 5.76, 0.3], [8.6, 7.73, 6.73]], "O": [[1.33, 2.43, 9.64], [1.86, 6.52, 2.63], [9.41, 1.2, 1.86], [7.98, 4.94, 9.26], [1.22, 9.45, 3.02], [6.2, 6.81, 1.78], [10.7, 5.05, 3.58], [7.17, 2.77, 10.57], [5.08, 0.97, 1.1], [4.74, 5.48, 8.95], [0.41, 2.82, 6.42], [0.44, 6.93, 7.25], [5.57, 9.43, 7.76], [7.34, 0.0, 6.3], [8.12, 1.93, 7.8], [4.41, 2.05, 3.97], [9.92, 6.98, 2.2], [3.0, 6.32, 6.15], [9.16, 1.68, 5.28], [6.43, 9.13, 0.05], [5.57, 1.06, 9.3], [2.42, 4.21, 4.59], [0.7, 2.22, 3.61], [4.83, 9.19, 2.07], [5.91, 3.53, 8.2], [0.79, 10.77, 5.25], [6.94, 5.32, 6.6], [5.54, 9.38, 5.06], [0.33, 3.56, 1.52], [5.17, 4.21, 2.07], [2.82, 3.69, 2.2], [1.97, 1.1, 7.5], [7.07, 5.0, 3.94], [6.75, 7.1, 8.83], [7.42, 10.47, 2.12], [0.57, 4.57, 8.66], [0.51, 10.65, 9.35], [9.66, 3.26, 10.26], [8.16, 9.44, 8.88]], "Si": [[7.87, 1.66, 6.22], [3.85, 4.14, 0.97], [6.44, 4.42, 5.35], [8.27, 3.97, 10.58], [10.26, 8.04, 6.49], [4.44, 1.35, 10.45], [1.89, 6.58, 1.01], [1.57, 0.87, 10.18], [5.66, 10.25, 6.38], [9.06, 10.4, 2.07], [3.24, 4.74, 5.96], [0.11, 9.59, 4.22], [3.73, 6.45, 9.75]]}}, "density": {"method": "The volume that VASP's r²SCAN+rVV10 gave after the learned potential's quench.", "known_error": "It was 4% from the measured density (root mean square) in 45 oxide glasses and dense films.", "g_per_cm3": 3.32}, "thermal_conductivity": {"method": "Calculated by the harmonic theory of Allen and Feldman, in r²SCAN+rVV10 without spin, by our plane-wave PAW DFT code. That relaxed the cell's atoms again at its volume, to 0.003 eV/Å, and found its force constants by perturbation theory, at 500 eV and Γ. They were interpolated to 4×4×4 wavevectors, with the long-ranged forces of the Born charges. A mode's diffusivity sums its couplings to the others by the heat flux, and we gave that sum's delta function a Gaussian's standard deviation of 1.5 meV, which is four spacings of the lower half of the modes. The modes have Bose–Einstein statistics, and the structure is frozen at every temperature. Anharmonicity, the long free paths of sound waves, any electrons' heat and a film's interfaces are left out.", "known_error": "It usually reads low, and it failed its check on films. For about 55 bulk oxide glasses at room temperature, it gave a median 0.8 of the measured value, and 0.65 to 1.1 for eight in ten. About a quarter of those were measured as diffusivities, which we multiplied by our own heat capacities. For 19 oxide and nitride films the median was 0.8 too, but that range was 0.5 to 1.6, and it predicted the changes between one laboratory's films no better than assuming none. In–Zn and In–Ga–Zn oxides read 0.45 to 0.75, and no oxide of Hf or Zr could be checked. Other temperatures are nearly unchecked, and the cold values can be much lower still, as Si₃N₄'s was at 100 K.", "cautions": ["Some of these results are doubtful; see the notes after them."], "at_300_k_w_per_m_k": 1.06, "along_x_y_and_z_at_300_k_w_per_m_k": [0.99, 1.04, 1.14], "by_temperature_w_per_m_k": {"100 K": 0.435, "150 K": 0.662, "200 K": 0.834, "250 K": 0.962, "300 K": 1.06, "400 K": 1.18, "500 K": 1.25, "600 K": 1.3}, "notes_on_the_results": {"cautions": ["In this cell, some interpolated modes away from Γ are imaginary, and are left out."]}}, "dielectric_response": {"method": "Perturbation theory in r²SCAN+rVV10 by our DFT code, on a shifted 2×2×2 mesh, with the ions' part from the harmonic modes at Γ. One soft mode can dominate that part in a cell.", "known_error": "These weren't themselves checked against measurements. In 356 oxide cells both constants were a median 2% above those of a method in VASP, whose static constant erred by about 25% against measured oxides. That one was 1.6 to 1.8 times too high for five of nine films with much La or Zr, and only 0.4 to 0.6 of the four highest measured constants, those of Nb₂O₅, SrTa₂O₆, LaLuO₃ and a bismuth borate.", "electronic_dielectric_constant": 3.14, "static_dielectric_constant": 12.1, "mean_born_charges_e": {"Al": 2.69, "Ba": 2.7, "N": -2.24, "O": -1.93, "Si": 3.02}}, "run_times": ["r²SCAN+rVV10 relaxation, perturbation theory with a field and Allen–Feldman sums in our DFT code (102 atoms): 412 s on 16 vCPUs (AMD EPYC)."]}